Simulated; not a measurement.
{"material": "amorphous SiO₂/largely crystalline HfO₂ with an oxide layer of 75% B and 25% Ti", "family": "dipole layers between amorphous silica and largely crystalline hafnia", "design": {"dopant": "B", "codopant": "Ti", "share": 25}, "added_cations_1e14_per_cm2": {"B": 5.44, "Ti": 1.81}, "method": "Learned potentials made this structure. NEP89 quenched the two films, and PET-MAD relaxed them, and then, with every mass set to 25 u, melted the middle of the stack at 5000 K, held it at 3200 K for 4.5 ps, cooled it to 1400 K in 9 ps and then to 100 K, and relaxed it. r²SCAN at 500 eV (PAW, Γ point, dipole correction) then relaxed it for up to 12 steps, towards 0.12 eV/Å. Atoms tagged 0 stayed where the potentials put them, and those tagged 2 moved as one body. The undoped stacks' and crystalline oxides' values were calculated beforehand in the DFT code, with the same PAW files. A threshold shift is the vacuum step of a blank, which is the same stack with a layer of HfO₂, less this stack's.", "check_against_measurements": "This method missed its check: for six elements, differences between mean shifts were 0.32 V off, where 0.25 was allowed and predicting no change gives 0.44. That supports a large change's direction, and not its size. The other quantities are unchecked. No measured shift was compared for B. Measured with Ti alone, in other stacks: about +0.25 V for 1 nm of its oxide (Maeng et al., Applied Physics Letters 96, 082905, 2010).", "limits": "There is no silicon channel, gate metal or fixed charge, and the layer was put at the interface by hand. The potentials have no explicit long-range electrostatics. PET-MAD's energies favour large dipoles more than r²SCAN's do, so it probably exaggerates differences between layers. The slab's free faces can set its gap. The melt's height is fixed by an assumed volume for each oxide, which the added thickness mostly repeats.", "note": "This is one small glass. Its step scatters from glass to glass by 0.6 to 1.2 V, depending on the layer, so only the mean of many is a prediction. A state's shares are as the DFT code divides it among the atoms, and another division would give other shares.", "zero_of_the_shifts": "The blank only adds HfO₂ to HfO₂, which should shift nothing, yet its vacuum step lies 0.26 ± 0.05 V from that of the stack with no layer, for an unknown cause. So the zero of these shifts is unsure by about that much, and those from the blank were mostly more negative than the measured ones. This layer's mean shift is negative from the blank and positive from the stack with no layer, so the calculation doesn't show which way it moves a threshold.", "threshold_shift_of_all_cells_V": {"mean": -0.088, "standard_error": 0.072, "cells": 128, "mean_from_the_stack_with_no_layer": 0.177}, "r2SCAN": {"vacuum_step_hafnia_less_silica_eV": -1.59, "slab_gap_eV": 3.574, "highest_filled_state_shares": {"O": 0.95, "Si": 0.01, "Hf": 0.02, "Ti": 0.01, "B": 0.02}, "lowest_empty_state_shares": {"O": 0.2, "Si": 0.0, "Hf": 0.03, "Ti": 0.75, "B": 0.02}, "threshold_shift_V": 0.295, "largest_force_left_eV_per_angstrom": 1.016, "dopants": {"B": {"effective_coordination_number": 3.25, "oxygen_bond_angstrom": 1.417, "share_of_its_oxygens_on_Si": 0.11, "share_of_its_oxygens_on_Hf": 0.63}, "Ti": {"effective_coordination_number": 3.9, "oxygen_bond_angstrom": 1.833, "share_of_its_oxygens_on_Si": 0.0, "share_of_its_oxygens_on_Hf": 0.38}}, "Si_O_Si_bridges": 47, "oxygens_on_one_Si": 2, "O_O_bonds": 0}, "structure_from_the_learned_potentials": {"cell_angstrom": [10.5, 10.5, 29.0], "elements": "O O Si O O O O Si O O O Si O O O Si O Si Si O O O O O O O Si O Si Si O O O Si O O Si O Si O Si O O O O Si O O Si O Si O O O O Si O O Si O O Si Si O O Si Si O Si Si O O O O Hf O O O O O O O O O Hf Hf O Hf Hf O O Hf O Hf O O O Hf O Hf Hf O O O O O O Hf Hf O O O Hf Hf O O Hf O Hf O O Hf O O O Hf O O O O Hf Hf O Hf O O O Hf O O O O Hf Hf Ti O O O O B O B O B B B O O O O Ti O O O B", "tags": "100010011000011001001011001001101010111110011001111100111000010011110011221211122212221211122112112121212221221112121211222212211112221121112121111111111111111111111", "positions_angstrom": [[6.396, 9.014, 10.043], [10.329, 9.98, 5.591], [3.38, 1.358, 6.294], [6.757, 5.049, 8.488], [0.57, 9.402, 10.193], [6.169, 8.656, 5.79], [4.841, 9.188, 7.973], [3.447, 9.236, 11.869], [5.19, 5.464, 12.843], [3.032, 5.545, 5.366], [8.821, 7.913, 5.667], [7.364, 7.682, 6.334], [7.902, 3.769, 6.519], [8.452, 7.317, 10.31], [3.284, 1.925, 10.546], [0.332, 0.782, 6.409], [10.494, 8.426, 7.699], [4.258, 2.049, 9.266], [10.331, 9.633, 8.788], [9.469, 2.91, 8.515], [9.498, 4.399, 10.807], [4.723, 3.605, 9.115], [5.339, 6.172, 10.375], [5.398, 0.885, 9.484], [10.488, 4.592, 6.811], [1.016, 7.548, 5.4], [10.314, 3.465, 9.779], [3.54, 8.05, 6.028], [9.413, 3.357, 6.954], [5.467, 6.782, 11.915], [0.974, 5.257, 12.61], [0.295, 0.471, 8.012], [0.402, 2.226, 10.629], [10.304, 8.426, 6.069], [4.313, 7.896, 12.313], [1.853, 0.997, 5.973], [0.368, 9.397, 11.813], [6.931, 7.408, 12.333], [3.437, 1.737, 12.154], [6.816, 3.551, 13.668], [0.452, 1.93, 12.235], [9.912, 2.078, 6.087], [6.963, 6.157, 6.03], [6.362, 3.922, 11.079], [0.962, 4.497, 9.268], [3.625, 4.202, 6.132], [1.872, 6.428, 7.531], [1.884, 8.961, 12.278], [7.763, 8.455, 9.371], [3.767, 9.39, 10.286], [5.792, 4.694, 9.754], [10.492, 0.375, 12.403], [3.558, 1.579, 7.901], [3.666, 2.724, 5.442], [4.5, 2.834, 12.679], [5.097, 9.778, 9.441], [3.858, 0.189, 12.51], [4.324, 0.111, 5.827], [2.386, 6.914, 6.047], [5.187, 4.408, 6.499], [7.48, 7.823, 7.933], [8.52, 7.26, 11.943], [4.714, 9.126, 6.372], [2.556, 3.998, 7.355], [9.662, 8.396, 12.303], [9.98, 4.65, 12.341], [5.705, 3.919, 12.591], [1.974, 2.041, 12.791], [6.7, 4.818, 6.876], [1.29, 4.928, 7.767], [8.971, 5.889, 12.714], [8.751, 9.723, 9.176], [6.395, 5.702, 23.57], [1.145, 8.456, 21.81], [2.864, 3.394, 18.386], [1.137, 5.729, 21.618], [10.119, 0.237, 16.343], [6.632, 5.749, 17.669], [1.237, 4.589, 18.048], [4.649, 8.458, 21.798], [4.648, 0.483, 21.613], [6.395, 0.452, 23.566], [4.892, 7.364, 17.922], [2.893, 5.704, 23.564], [9.898, 9.576, 22.107], [8.143, 1.739, 23.202], [2.701, 1.859, 19.693], [8.144, 6.988, 23.2], [1.123, 0.547, 19.565], [0.901, 2.005, 17.456], [5.235, 8.621, 14.721], [4.645, 1.741, 23.196], [4.644, 3.207, 21.807], [4.541, 0.787, 19.45], [6.469, 4.623, 19.896], [9.895, 8.141, 23.634], [2.889, 4.568, 20.031], [7.963, 1.029, 19.477], [6.393, 8.143, 23.622], [4.81, 5.977, 19.493], [4.645, 6.993, 23.191], [8.118, 2.738, 18.138], [6.393, 2.893, 23.631], [9.458, 7.959, 15.645], [1.141, 3.204, 21.807], [9.892, 5.699, 23.57], [8.151, 8.453, 21.809], [6.468, 8.753, 18.474], [9.89, 4.323, 22.1], [9.892, 2.891, 23.627], [4.652, 9.802, 18.105], [9.867, 4.529, 19.997], [8.125, 6.035, 19.404], [2.891, 4.324, 22.1], [0.534, 5.456, 14.937], [2.898, 8.143, 23.621], [2.894, 8.56, 18.084], [9.898, 0.451, 23.579], [9.978, 3.399, 18.342], [2.956, 7.026, 19.451], [2.892, 2.892, 23.627], [2.898, 9.576, 22.096], [8.15, 0.477, 21.622], [4.646, 5.728, 21.614], [9.942, 1.747, 19.641], [1.143, 1.74, 23.199], [2.899, 0.452, 23.564], [5.045, 6.178, 15.82], [6.407, 10.023, 20.028], [7.736, 10.355, 17.864], [6.122, 3.464, 17.94], [6.395, 4.324, 22.101], [8.141, 3.2, 21.807], [1.142, 6.99, 23.198], [0.777, 7.841, 18.432], [8.036, 4.898, 15.141], [8.142, 5.727, 21.618], [1.136, 6.059, 19.531], [6.215, 1.985, 19.562], [4.44, 2.159, 17.853], [1.14, 0.481, 21.618], [1.605, 10.31, 17.637], [6.401, 9.576, 22.096], [9.424, 6.012, 15.862], [8.765, 9.418, 16.414], [9.248, 5.291, 17.718], [10.078, 9.553, 19.796], [2.802, 9.796, 19.936], [4.384, 4.641, 18.03], [7.073, 3.943, 14.972], [2.882, 7.989, 16.19], [9.977, 8.213, 19.121], [2.621, 6.208, 14.05], [1.406, 5.653, 13.878], [6.386, 8.764, 15.366], [5.803, 6.649, 16.898], [8.706, 8.078, 18.294], [6.426, 3.366, 16.004], [6.703, 7.888, 16.473], [7.391, 9.69, 15.207], [3.894, 7.242, 14.92], [10.035, 3.1, 12.951], [9.839, 7.083, 20.045], [6.525, 7.269, 19.858], [0.715, 0.672, 16.998]]}, "structure_after_r2SCAN": {"cell_angstrom": [10.5, 10.5, 29.0], "elements": "O O Si O O O O Si O O O Si O O O Si O Si Si O O O O O O O Si O Si Si O O O Si O O Si O Si O Si O O O O Si O O Si O Si O O O O Si O O Si O O Si Si O O Si Si O Si Si O O O O Hf O O O O O O O O O Hf Hf O Hf Hf O O Hf O Hf O O O Hf O Hf Hf O O O O O O Hf Hf O O O Hf Hf O O Hf O Hf O O Hf O O O Hf O O O O Hf Hf O Hf O O O Hf O O O O Hf Hf Ti O O O O B O B O B B B O O O O Ti O O O B", "tags": "100010011000011001001011001001101010111110011001111100111000010011110011221211122212221211122112112121212221221112121211222212211112221121112121111111111111111111111", "positions_angstrom": [[6.4, 9.005, 10.04], [10.329, 9.98, 5.591], [3.38, 1.358, 6.294], [6.757, 5.049, 8.488], [0.588, 9.361, 10.175], [6.169, 8.656, 5.79], [4.841, 9.188, 7.973], [3.452, 9.21, 11.861], [5.254, 5.445, 12.915], [3.032, 5.545, 5.366], [8.821, 7.913, 5.667], [7.364, 7.682, 6.334], [7.902, 3.769, 6.519], [8.466, 7.29, 10.286], [3.277, 1.905, 10.53], [0.332, 0.782, 6.409], [10.494, 8.426, 7.699], [4.265, 2.042, 9.261], [10.331, 9.633, 8.788], [9.469, 2.91, 8.515], [9.497, 4.348, 10.801], [4.723, 3.605, 9.115], [5.347, 6.127, 10.422], [5.413, 0.886, 9.476], [10.488, 4.592, 6.811], [1.016, 7.548, 5.4], [10.326, 3.436, 9.771], [3.54, 8.05, 6.028], [9.413, 3.357, 6.954], [5.496, 6.777, 11.943], [0.874, 5.056, 12.741], [0.295, 0.471, 8.012], [0.387, 2.175, 10.603], [10.304, 8.426, 6.069], [4.338, 7.886, 12.25], [1.853, 0.997, 5.973], [0.384, 9.318, 11.79], [6.96, 7.4, 12.299], [3.395, 1.726, 12.138], [6.735, 3.321, 13.694], [0.398, 1.85, 12.198], [9.912, 2.078, 6.087], [6.963, 6.157, 6.03], [6.354, 3.897, 11.109], [0.971, 4.476, 9.268], [3.625, 4.202, 6.132], [1.872, 6.428, 7.531], [1.895, 8.9, 12.258], [7.768, 8.445, 9.372], [3.766, 9.418, 10.281], [5.802, 4.673, 9.767], [10.478, 0.289, 12.375], [3.558, 1.579, 7.901], [3.666, 2.724, 5.442], [4.43, 2.845, 12.67], [5.106, 9.778, 9.44], [3.822, 0.181, 12.512], [4.324, 0.111, 5.827], [2.386, 6.914, 6.047], [5.187, 4.408, 6.499], [7.48, 7.823, 7.933], [8.536, 7.193, 11.92], [4.714, 9.126, 6.372], [2.556, 3.998, 7.355], [9.699, 8.302, 12.294], [9.884, 4.529, 12.366], [5.697, 3.86, 12.618], [1.919, 2.011, 12.755], [6.7, 4.818, 6.876], [1.29, 4.928, 7.767], [8.9, 5.796, 12.688], [8.755, 9.719, 9.192], [6.774, 4.539, 23.59], [1.524, 7.293, 21.83], [3.239, 2.255, 18.401], [1.515, 4.566, 21.639], [10.523, -0.541, 16.279], [6.957, 4.69, 17.707], [1.606, 3.491, 18.089], [5.028, 7.295, 21.818], [5.026, -0.68, 21.633], [6.774, -0.711, 23.586], [5.234, 6.263, 17.945], [3.271, 4.541, 23.584], [10.276, 8.413, 22.128], [8.522, 0.576, 23.223], [3.098, 0.704, 19.703], [8.523, 5.825, 23.22], [1.503, -0.603, 19.586], [1.402, 0.992, 17.497], [5.493, 7.541, 14.752], [5.024, 0.578, 23.217], [5.022, 2.044, 21.828], [4.947, -0.329, 19.464], [6.845, 3.482, 19.895], [10.274, 6.978, 23.655], [3.266, 3.414, 20.049], [8.351, -0.091, 19.51], [6.772, 6.981, 23.642], [5.184, 4.836, 19.506], [5.023, 5.83, 23.212], [8.49, 1.572, 18.134], [6.771, 1.73, 23.652], [9.842, 7.248, 15.771], [1.52, 2.041, 21.827], [10.271, 4.536, 23.59], [8.53, 7.29, 21.83], [6.886, 7.574, 18.495], [10.269, 3.16, 22.12], [10.27, 1.728, 23.648], [5.048, 8.681, 18.136], [10.249, 3.358, 20.025], [8.507, 4.92, 19.492], [3.27, 3.161, 22.12], [0.663, 4.784, 15.103], [3.277, 6.98, 23.641], [3.286, 7.438, 18.119], [10.277, -0.712, 23.599], [10.346, 2.299, 18.341], [3.331, 5.896, 19.478], [3.271, 1.73, 23.647], [3.277, 8.413, 22.116], [8.529, -0.686, 21.642], [5.025, 4.565, 21.635], [10.34, 0.61, 19.62], [1.522, 0.577, 23.219], [3.278, -0.711, 23.584], [5.351, 5.07, 15.846], [6.832, 8.878, 20.023], [8.174, 9.213, 17.862], [6.528, 2.38, 17.903], [6.774, 3.162, 22.122], [8.52, 2.037, 21.828], [1.52, 5.827, 23.219], [1.119, 6.68, 18.449], [8.282, 4.312, 15.156], [8.521, 4.564, 21.638], [1.522, 4.921, 19.566], [6.614, 0.854, 19.602], [4.866, 1.046, 17.87], [1.519, -0.682, 21.638], [1.93, 9.221, 17.628], [6.78, 8.413, 22.117], [9.603, 5.294, 16.137], [9.085, 8.734, 16.28], [9.54, 4.137, 17.783], [10.438, 8.388, 19.817], [3.162, 8.646, 19.949], [4.758, 3.511, 18.045], [7.269, 3.394, 14.977], [3.22, 6.907, 16.23], [10.343, 7.039, 19.174], [2.833, 5.208, 14.122], [1.477, 5.021, 14.01], [6.666, 7.686, 15.366], [6.114, 5.57, 16.919], [9.03, 6.816, 18.387], [6.883, 2.537, 15.96], [7.02, 6.793, 16.445], [7.608, 8.673, 15.159], [4.205, 6.141, 14.957], [9.9, 2.95, 12.914], [10.244, 5.928, 20.133], [6.859, 6.134, 19.918], [1.146, -0.307, 17.003]]}, "run_times": ["melt and quench of 2 cells with the learned potential PET-MAD, 64 runs (165 atoms): 2,406 to 5,073 s each on 4 vCPUs (AMD EPYC, Intel Xeon).", "r²SCAN relaxation, 128 runs (165 atoms): 118 to 1,093 s each on 16 vCPUs (AMD EPYC, Intel Xeon).", "HSE06 single point, 4 runs (165 atoms): 463 to 652 s each on 16 vCPUs (AMD EPYC, Intel Xeon)."]}